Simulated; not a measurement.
{"material": "amorphous SiO₂/largely crystalline HfO₂ with an oxide layer of 75% Lu and 25% Sn", "family": "dipole layers between amorphous silica and largely crystalline hafnia", "design": {"dopant": "Sn", "codopant": "Lu", "share": 75}, "added_cations_1e14_per_cm2": {"Lu": 5.44, "Sn": 1.81}, "method": "Learned potentials made this structure. NEP89 quenched the two films, and PET-MAD relaxed them, and then, with every mass set to 25 u, melted the middle of the stack at 5000 K, held it at 3200 K for 4.5 ps, cooled it to 1400 K in 9 ps and then to 100 K, and relaxed it. r²SCAN at 500 eV (PAW, Γ point, dipole correction) then relaxed it for up to 12 steps, towards 0.12 eV/Å. Atoms tagged 0 stayed where the potentials put them, and those tagged 2 moved as one body. The undoped stacks' and crystalline oxides' values were calculated beforehand in the DFT code, with the same PAW files. A threshold shift is the vacuum step of a blank, which is the same stack with a layer of HfO₂, less this stack's.", "check_against_measurements": "This method missed its check: for six elements, differences between mean shifts were 0.32 V off, where 0.25 was allowed and predicting no change gives 0.44. That supports a large change's direction, and not its size. The other quantities are unchecked. No measured shift was compared for Lu. No measured shift was compared for Sn.", "limits": "There is no silicon channel, gate metal or fixed charge, and the layer was put at the interface by hand. The potentials have no explicit long-range electrostatics. PET-MAD's energies favour large dipoles more than r²SCAN's do, so it probably exaggerates differences between layers. The slab's free faces can set its gap. The melt's height is fixed by an assumed volume for each oxide, which the added thickness mostly repeats.", "note": "This is one small glass. Its step scatters from glass to glass by 0.6 to 1.2 V, depending on the layer, so only the mean of many is a prediction. A state's shares are as the DFT code divides it among the atoms, and another division would give other shares.", "zero_of_the_shifts": "The blank only adds HfO₂ to HfO₂, which should shift nothing, yet its vacuum step lies 0.26 ± 0.05 V from that of the stack with no layer, for an unknown cause. So the zero of these shifts is unsure by about that much, and those from the blank were mostly more negative than the measured ones.", "threshold_shift_of_all_cells_V": {"mean": -0.332, "standard_error": 0.072, "cells": 120, "mean_from_the_stack_with_no_layer": -0.061}, "r2SCAN": {"vacuum_step_hafnia_less_silica_eV": 0.634, "slab_gap_eV": 2.113, "highest_filled_state_shares": {"Si": 0.0, "O": 0.95, "Hf": 0.04, "Sn": 0.0, "Lu": 0.01}, "lowest_empty_state_shares": {"Si": 0.25, "O": 0.52, "Hf": 0.0, "Sn": 0.22, "Lu": 0.01}, "threshold_shift_V": -2.235, "largest_force_left_eV_per_angstrom": 0.167, "dopants": {"Lu": {"effective_coordination_number": 5.56, "oxygen_bond_angstrom": 2.212, "share_of_its_oxygens_on_Si": 0.23, "share_of_its_oxygens_on_Hf": 0.73}, "Sn": {"effective_coordination_number": 4.31, "oxygen_bond_angstrom": 1.982, "share_of_its_oxygens_on_Si": 0.44, "share_of_its_oxygens_on_Hf": 0.44}}, "Si_O_Si_bridges": 42, "oxygens_on_one_Si": 11, "O_O_bonds": 0}, "structure_from_the_learned_potentials": {"cell_angstrom": [10.5, 10.5, 29.0], "elements": "Si Si Si Si O Si O O O O O O O O Si O Si O O O O Si Si O Si O Si Si O Si O Si O O Si O O Si Si O Si O O O Si O Si O O O O O O O O Si O O O Si O O O O O O Si O O O Si O O O O Hf Hf Hf O O Hf O Hf O Hf O O Hf O O Hf Hf O O Hf Hf O O Hf Hf O O O O Hf O O Hf O Hf O O Hf O O O O O O O Hf O O O O Hf Hf O O O O O Hf Hf O O O O O O O O Hf Hf Sn O Lu O O Sn Lu O Lu O O O Lu O O Lu Lu O O O O", "tags": "101101010100101010011001100100000010100100011100110111110010110101011110122222222111122111122121111111221112212121212212111211212211122212122222111111111111111111111", "positions_angstrom": [[5.767, 0.539, 11.235], [0.029, 0.477, 6.188], [3.02, 0.914, 12.57], [1.31, 1.178, 9.833], [0.359, 4.674, 5.549], [7.922, 2.537, 11.296], [9.82, 3.483, 7.571], [8.869, 1.229, 11.508], [0.684, 6.24, 7.759], [6.389, 2.023, 10.995], [0.181, 1.954, 5.537], [3.672, 9.9, 7.84], [10.056, 7.619, 9.937], [10.15, 7.222, 5.56], [4.181, 4.186, 9.307], [7.643, 7.976, 5.638], [10.288, 6.229, 9.12], [6.54, 6.491, 7.436], [8.519, 3.264, 5.268], [5.19, 0.014, 9.817], [7.547, 8.072, 19.866], [5.299, 6.483, 8.448], [2.772, 0.63, 7.239], [2.449, 9.897, 12.954], [8.451, 10.177, 11.287], [7.267, 3.893, 7.49], [9.726, 9.904, 8.709], [2.649, 8.559, 11.907], [4.418, 3.445, 7.939], [9.18, 8.419, 6.064], [9.658, 9.838, 5.389], [4.358, 3.107, 6.369], [4.987, 6.878, 5.357], [2.139, 1.494, 8.467], [7.573, 2.625, 14.392], [1.559, 10.446, 6.396], [2.498, 7.811, 14.726], [0.732, 6.16, 6.128], [6.57, 6.749, 5.848], [5.103, 7.951, 9.099], [3.713, 6.039, 6.02], [9.44, 8.628, 7.683], [3.912, 6.239, 7.624], [3.136, 3.847, 10.384], [4.243, 9.325, 9.277], [3.359, 5.44, 13.95], [8.556, 4.02, 8.445], [9.779, 0.637, 7.633], [2.895, 1.952, 13.778], [9.481, 6.471, 12.316], [2.232, 6.563, 5.627], [0.381, 2.464, 10.075], [5.288, 5.3, 9.586], [9.431, 9.134, 12.002], [8.303, 3.36, 9.931], [10.134, 7.703, 11.596], [7.074, 5.351, 5.197], [8.817, 5.601, 8.768], [7.986, 3.281, 12.766], [9.993, 3.36, 5.96], [0.718, 5.374, 10.108], [2.273, 1.276, 11.168], [3.708, 4.437, 5.672], [0.553, 10.243, 9.643], [3.584, 1.677, 6.28], [5.993, 2.427, 14.468], [7.146, 3.866, 5.866], [0.714, 3.978, 12.984], [3.09, 9.064, 10.407], [8.444, 9.957, 9.672], [3.73, 6.991, 14.04], [5.812, 2.971, 5.635], [8.181, 3.798, 15.29], [0.724, 6.606, 23.75], [7.728, 6.605, 23.743], [4.227, 10.487, 22.272], [5.976, 2.651, 23.373], [7.727, 10.489, 22.274], [5.977, 4.122, 21.98], [9.479, 6.65, 21.787], [9.476, 2.651, 23.379], [7.923, 0.26, 20.082], [0.772, 9.378, 18.505], [6.069, 0.451, 18.079], [9.456, 1.67, 19.582], [5.978, 6.649, 21.787], [9.477, 4.122, 21.989], [4.193, 4.438, 17.956], [0.782, 7.925, 19.954], [4.315, 5.464, 19.975], [6.52, 7.254, 16.169], [7.727, 5.236, 22.27], [7.723, 3.799, 23.8], [0.661, 5.44, 20.225], [0.727, 5.238, 22.275], [2.027, 9.646, 15.234], [9.598, 3.173, 17.999], [7.759, 5.465, 20.054], [7.627, 9.599, 18.411], [2.463, 1.463, 19.72], [6.072, 3.577, 17.974], [0.296, 5.467, 15.391], [2.473, 1.402, 21.79], [2.476, 9.375, 21.989], [0.693, 4.36, 18.605], [0.607, 0.195, 20.124], [3.299, 3.479, 16.344], [0.725, 10.489, 22.276], [5.978, 1.399, 21.79], [7.921, 4.307, 18.287], [2.473, 6.653, 21.792], [2.205, 0.376, 18.085], [4.227, 5.237, 22.271], [3.821, 2.812, 19.198], [4.228, 6.604, 23.745], [0.43, 8.966, 16.367], [9.476, 9.373, 21.984], [4.228, 3.796, 23.798], [4.146, 0.306, 20.114], [5.978, 9.371, 21.983], [5.935, 6.857, 19.385], [8.019, 9.115, 16.269], [8.15, 6.675, 15.079], [0.726, 1.356, 23.75], [8.277, 1.183, 14.623], [9.355, 6.974, 19.765], [2.476, 2.651, 23.376], [7.472, 6.243, 17.648], [7.725, 9.047, 23.8], [0.724, 9.049, 23.801], [0.59, 0.531, 14.904], [2.334, 5.407, 18.149], [2.609, 6.92, 19.622], [2.475, 7.901, 23.377], [4.227, 9.046, 23.799], [0.727, 3.799, 23.803], [0.839, 2.73, 19.762], [7.727, 1.356, 23.749], [2.428, 8.283, 18.076], [4.226, 1.354, 23.745], [2.477, 4.123, 21.987], [9.476, 1.402, 21.793], [5.977, 7.899, 23.373], [9.476, 7.9, 23.373], [9.396, 0.061, 15.795], [3.716, 10.365, 15.944], [4.201, 9.642, 18.201], [7.836, 2.845, 19.772], [5.132, 7.294, 14.774], [1.208, 3.86, 11.153], [4.316, 1.852, 15.428], [9.407, 0.419, 17.851], [5.883, 1.885, 19.598], [6.015, 8.424, 17.81], [9.795, 5.736, 18.148], [5.037, 6.162, 17.463], [9.718, 7.088, 16.44], [6.908, 10.028, 11.772], [1.226, 7.853, 11.913], [1.94, 4.271, 14.75], [9.208, 5.156, 13.95], [3.81, 7.631, 12.496], [9.45, 8.382, 18.317], [4.322, 8.023, 19.771], [4.586, 0.632, 12.307]]}, "structure_after_r2SCAN": {"cell_angstrom": [10.5, 10.5, 29.0], "elements": "Si Si Si Si O Si O O O O O O O O Si O Si O O O O Si Si O Si O Si Si O Si O Si O O Si O O Si Si O Si O O O Si O Si O O O O O O O O Si O O O Si O O O O O O Si O O O Si O O O O Hf Hf Hf O O Hf O Hf O Hf O O Hf O O Hf Hf O O Hf Hf O O Hf Hf O O O O Hf O O Hf O Hf O O Hf O O O O O O O Hf O O O O Hf Hf O O O O O Hf Hf O O O O O O O O Hf Hf Sn O Lu O O Sn Lu O Lu O O O Lu O O Lu Lu O O O O", "tags": "101101010100101010011001100100000010100100011100110111110010110101011110122222222111122111122121111111221112212121212212111211212211122212122222111111111111111111111", "positions_angstrom": [[5.771, 0.571, 11.129], [0.029, 0.477, 6.188], [3.02, 0.881, 12.544], [1.28, 1.181, 9.824], [0.359, 4.674, 5.549], [7.949, 2.489, 11.215], [9.82, 3.483, 7.571], [8.886, 1.183, 11.43], [0.684, 6.24, 7.759], [6.429, 2.029, 10.845], [0.181, 1.954, 5.537], [3.672, 9.9, 7.84], [10.039, 7.61, 9.898], [10.15, 7.222, 5.56], [4.263, 4.127, 9.349], [7.643, 7.976, 5.638], [10.301, 6.211, 9.122], [6.54, 6.491, 7.436], [8.519, 3.264, 5.268], [5.292, 0.006, 9.693], [7.413, 7.935, 19.303], [5.299, 6.483, 8.448], [2.772, 0.63, 7.239], [2.641, 9.798, 12.865], [8.413, 10.135, 11.263], [7.267, 3.893, 7.49], [9.726, 9.904, 8.709], [2.681, 8.54, 11.77], [4.418, 3.445, 7.939], [9.18, 8.419, 6.064], [9.658, 9.838, 5.389], [4.358, 3.107, 6.369], [4.987, 6.878, 5.357], [2.139, 1.494, 8.467], [7.512, 2.498, 14.238], [1.559, 10.446, 6.396], [2.506, 7.555, 14.385], [0.732, 6.16, 6.128], [6.57, 6.749, 5.848], [5.122, 7.948, 9.087], [3.713, 6.039, 6.02], [9.44, 8.628, 7.683], [3.912, 6.239, 7.624], [3.198, 3.793, 10.4], [4.288, 9.337, 9.236], [3.048, 5.156, 13.351], [8.556, 4.02, 8.445], [9.779, 0.637, 7.633], [2.919, 1.875, 13.763], [9.659, 6.345, 12.205], [2.232, 6.563, 5.627], [0.38, 2.496, 9.972], [5.332, 5.286, 9.565], [9.311, 9.034, 12.002], [8.349, 3.37, 9.914], [10.143, 7.684, 11.547], [7.074, 5.351, 5.197], [8.817, 5.601, 8.768], [7.943, 3.241, 12.674], [9.993, 3.36, 5.96], [0.787, 5.367, 10.064], [2.165, 1.26, 11.194], [3.708, 4.437, 5.672], [0.538, 10.236, 9.631], [3.584, 1.677, 6.28], [5.973, 2.164, 14.2], [7.146, 3.866, 5.866], [0.512, 3.657, 12.819], [3.1, 9.144, 10.312], [8.424, 9.92, 9.647], [3.604, 6.644, 13.604], [5.812, 2.971, 5.635], [7.971, 3.695, 15.224], [0.62, 6.387, 23.117], [7.624, 6.386, 23.11], [4.123, 10.268, 21.64], [5.872, 2.432, 22.74], [7.623, 10.27, 21.641], [5.873, 3.903, 21.347], [9.375, 6.431, 21.154], [9.372, 2.432, 22.747], [7.75, 0.135, 19.414], [0.622, 9.175, 17.962], [5.899, 0.361, 17.317], [9.388, 1.529, 18.948], [5.874, 6.43, 21.154], [9.373, 3.903, 21.356], [4.138, 4.258, 17.546], [0.65, 7.708, 19.337], [4.202, 5.226, 19.426], [6.461, 7.046, 15.618], [7.623, 5.018, 21.637], [7.619, 3.58, 23.167], [0.708, 5.189, 19.573], [0.623, 5.02, 21.643], [2.085, 9.371, 15.046], [9.544, 2.943, 17.335], [7.569, 5.299, 19.423], [7.526, 9.424, 17.793], [2.382, 1.248, 19.09], [5.931, 3.232, 17.241], [0.234, 5.024, 15.228], [2.369, 1.183, 21.157], [2.372, 9.156, 21.356], [0.639, 4.176, 17.883], [0.533, 0.015, 19.513], [3.227, 3.171, 16.086], [0.621, 10.27, 21.643], [5.874, 1.18, 21.157], [7.825, 4.049, 17.45], [2.369, 6.434, 21.159], [2.089, 0.166, 17.399], [4.123, 5.018, 21.638], [3.805, 2.575, 18.72], [4.124, 6.385, 23.113], [0.272, 8.692, 15.857], [9.372, 9.154, 21.351], [4.124, 3.578, 23.165], [4.052, 0.061, 19.489], [5.874, 9.152, 21.35], [5.846, 6.662, 18.877], [7.916, 8.978, 15.676], [8.11, 6.476, 14.539], [0.622, 1.137, 23.118], [8.424, 1.187, 14.329], [9.133, 6.755, 19.181], [2.372, 2.432, 22.743], [7.52, 6.109, 17.025], [7.621, 8.828, 23.168], [0.62, 8.83, 23.168], [0.663, 0.217, 14.452], [2.295, 5.272, 17.507], [2.437, 6.701, 19.024], [2.371, 7.682, 22.744], [4.123, 8.827, 23.167], [0.623, 3.58, 23.17], [0.796, 2.533, 19.044], [7.623, 1.137, 23.116], [2.303, 8.12, 17.411], [4.122, 1.136, 23.112], [2.373, 3.904, 21.354], [9.372, 1.183, 21.16], [5.873, 7.68, 22.74], [9.372, 7.681, 22.74], [9.429, -0.205, 15.266], [3.865, 10.051, 15.518], [4.124, 9.364, 17.686], [7.768, 2.705, 19.043], [5.058, 6.709, 14.279], [1.268, 3.836, 11.092], [4.634, 1.555, 15.63], [9.369, 0.199, 17.297], [5.857, 1.669, 19.008], [5.939, 8.237, 17.246], [9.664, 5.488, 17.665], [5.1, 5.91, 16.994], [9.597, 6.852, 15.984], [6.872, 10.062, 11.751], [1.197, 7.995, 11.802], [1.957, 3.834, 14.491], [9.243, 4.878, 13.658], [3.753, 7.417, 12.129], [9.286, 8.199, 17.776], [4.175, 7.767, 19.198], [4.549, 0.735, 12.097]]}, "run_times": ["melt and quench of 2 cells with the learned potential PET-MAD, 64 runs (165 atoms): 3,863 to 7,156 s each on 4 vCPUs (AMD EPYC).", "r²SCAN relaxation, 128 runs (165 atoms): 141 to 1,082 s each on 16 vCPUs (AMD EPYC, Intel Xeon).", "HSE06 single point, 4 runs (165 atoms): 471 to 678 s each on 16 vCPUs (AMD EPYC)."]}